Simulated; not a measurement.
{"formula": "Pd6PtAu3", "space_group": "Pbam", "property": "orbital make-up of the electronic states", "method": {"name": "r²SCAN, with Löwdin's projections of the states", "program": "our DFT code", "known_error": "In our tests on 61 crystals, our DFT code and VASP agreed within 0.05 eV on a centre and 1 point on a share nine times in ten, but another choice of orbitals often changes a share by 10 to 60% of itself, and typically moves a centre by 0.1 eV, or by 0.3 for an early metal's d and 0.7 for a metal's p."}, "notes": ["Our DFT code projects the states on free atoms' orbitals, made orthogonal by Löwdin's method, and our own script averages over energy, so counts and shares are approximate.", "A shell's centre is the mean energy of the middle 80% of its filled states, over all its element's atoms, and its marks are the means around their 10% and 90% points. Its count includes its share of the bonds, so a formally empty shell has one too.", "Energies are from the Fermi level, and states are counted down to −12 eV. A shell may have gaps between its marks, so its centre is a mean and needn't be a level. Weight in a distant band can pull a mark far out, and the centre too.", "Densities of states are of both spins, and are converged to about 5%, except beside narrow peaks and in dips. Those at the Fermi level are averaged over about 0.1 eV, so beside a steep edge they take in its tail.", "The rest of the states lies in shells that aren't named, such as most elements' outer s, or in no orbital, as between the atoms. Most metals' empty p shells aren't projected on, so their neighbours' counts and shares take in part of that weight.", "These states are calculated without spin–orbit coupling, which would split Au 5d and Pt 5d."], "caution": "The crystal's structure or ground state is in some doubt; see the notes after the results.", "values": {"filled_shells": {"Pd 4d": {"electrons_per_atom": 9.3, "centre_eV": -2.28, "lower_mark_eV": -4.7, "upper_mark_eV": -0.5}, "Pt 5d": {"electrons_per_atom": 9.0, "centre_eV": -2.83, "lower_mark_eV": -5.4, "upper_mark_eV": -0.5}, "Au 5d": {"electrons_per_atom": 9.7, "centre_eV": -4.01, "lower_mark_eV": -5.6, "upper_mark_eV": -1.3}}, "states_at_the_fermi_level_per_eV_per_atom": 1.0, "mean_states_per_eV_per_atom_in_ranges_from_the_fermi_level": {"−1.5 to 0 eV": 1.76, "−0.3 to 0 eV": 1.39, "0 to 0.3 eV": 0.75, "0 to 1.5 eV": 0.38}, "shares_at_the_fermi_level_percent": {"Pd 4d": 70, "Pt 5d": 14, "Au 5d": 8, "the rest": 8}, "states_at_the_fermi_level_per_eV_per_atom_of_its_element": {"Pd 4d": 1.16, "Pt 5d": 1.43, "Au 5d": 0.26}}, "structure": {"cell": {"a": 4.841, "b": 23.1, "c": 2.82}, "sites": [["Pd", "4g", 0.1728, 0.304, 0], ["Pd", "4g", 0.1713, 0.5994, 0], ["Pd", "4h", 0.167, 0.9017, 0.5], ["Pt", "2a", 0, 0, 0], ["Au", "2d", 0, 0.5, 0.5], ["Au", "4h", 0.1719, 0.1999, 0.5]], "relaxed_in": "r²SCAN", "starting_structure": "a calculated one from the Alexandria database"}, "ground_state": {"method": "r²SCAN", "program": "our DFT code", "energy_above_hull_meV_per_atom": 47, "magnetic_order": "ferromagnetic", "kind_of_order_is_decided_in_this_method": false}, "notes_on_the_results": {"notes": ["Within 1.5 eV of the Fermi level the density of states, per eV and atom and averaged over about 0.1 eV, is highest (1.97) at −0.50 eV. Within 1.5 eV of the Fermi level it is lowest (0.24) at the upper end of that range.", "The remaining notes are on the crystal's structure and ground state.", "The magnetic order is undecided, since the lowest states are too close to rank with confidence. DFT often gives a metal weak moments that the real one lacks, so this one's may not be real.", "Spin–orbit coupling takes the ground state's largest spin moment from 0.33 to 0.20 μB."]}, "run_times": {"this_property": ["Our DFT code, r²SCAN single point with density of states (20 atoms, 312 k-points, 966-point k-mesh for the density of states, spin-polarised): 6.7 min on 16 vCPUs (Intel Xeon)."]}}